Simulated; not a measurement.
{"title": "The residual resistivity of Al (fcc) with F on sites of Al, 12.0 for each 100 of all its sites", "composition, at.%": {"Al": 88.0, "F": 12.0}, "the perfect crystal": "Al (fcc), Fm-3m (225)", "series": ["The residual resistivity of Al (fcc) with F on sites of Al", "The residual resistivity of Al (fcc) with defects, about 12 for each 100 of all the crystal's sites", "The residual resistivity of metals with F on sites of the host, about 12 for each 100 of all the crystal's sites"], "method": "The Kubo–Greenwood formula, summed by our own script on the levels and velocities of plane-wave PAW DFT in VASP 6.6.1, in r²SCAN, PBEsol and LDA, all on structures that PBEsol relaxed at 520 eV on 2×2×2 k-points. Each method has one self-consistent run on each cell, on 8 other inequivalent k-points, at 400 eV, with a Gaussian smearing of 0.1 eV and the PBE PAW datasets F and Al. The runs have no spin, and no moments were tried. A periodic cell conducts perfectly by itself, so each one's conductivity, as a mean over directions, was summed with an added scattering rate η of 0.1 to 0.5 eV (a Lorentzian's half width), and fitted to 1/(ρ + aη) + cη. The result is the cells' mean ρ, and the extrapolation is our own. The atoms are at rest, so it leaves out phonons, as well as grain boundaries, surfaces, spin–orbit coupling and localisation beyond the cell.", "structures found by": "Three supercells of different shapes each had 208 Al sites. In each, 25 random Al atoms were replaced by F. Each cell was shaken and relaxed on the learned potential PET-MAD, and PBEsol then relaxed its atoms and its cell. The disorder is frozen in, and wasn't annealed. We didn't calculate whether the crystal would hold so much, or would hold it in this form, so a real film may instead have other defects, clusters or a second phase.", "our tests": "We compared about 680 of our results with about 3 defects for each 100 sites, in PBEsol, with the dilute limit by another method and program, which they needn't match exactly. In hosts with ample carriers, about 530 defects with no spin gave a median of 0.99 times that limit, with four fifths between 0.78 and 1.22 times, and all between 0.3 and 2.5. Another 70 weak scatterers, whose limit is under 5 µΩ·cm, gave 0.8 to 2.3 times, and 34 that were run with spin 0.2 to 1.9. In semimetals and other hosts with few carriers, 46 gave 0.1 to 3.3 times. That leaves out the cases that we call unresolved and ten whose guests lay in another place, and no larger amount was compared. The functionals share these errors, so their spread is no bound on them.", "lab check": "This method narrowly passed its lab check on crystals. r²SCAN (or PBEsol, for three with moments) was off by a factor of 1.32 on average, where our limit for passing is 1.35, against the measured residual resistivities of 21 crystals with 2 to 26% of vacancies or solutes. It gave 0.6 to 1.3 times the measured value, but 3.5 times for one nitride whose perfect crystal is unstable. It put in the right order all ten pairs that differ only in amount, and whose measured values differ by over 20%. None had interstitials or exchanged atoms, and none was of NiAl, TiN, Ru, Mo, Rh or Ir.", "doubts": ["Some of these results are doubtful; see the notes after them."], "results": {"r²SCAN": {"the residual resistivity, in µΩ·cm": 44.0, "the same from each cell alone, µΩ·cm": [45.5, 43.3, 43.2], "the same from η of 0.2 to 0.6 eV, µΩ·cm": 44.4, "the same for the perfect crystal, which should give zero, µΩ·cm": 0.0, "states at the Fermi level, per eV and atom": 0.34, "the perfect crystal's states there": 0.41}, "PBEsol": {"the residual resistivity, in µΩ·cm": 39.7, "the same from each cell alone, µΩ·cm": [40.9, 39.0, 39.3], "the same from η of 0.2 to 0.6 eV, µΩ·cm": 40.2, "the same for the perfect crystal, which should give zero, µΩ·cm": 0.1, "states at the Fermi level, per eV and atom": 0.36, "the perfect crystal's states there": 0.43}, "LDA": {"the residual resistivity, in µΩ·cm": 39.1, "the same from each cell alone, µΩ·cm": [40.1, 38.4, 38.8], "the same from η of 0.2 to 0.6 eV, µΩ·cm": 39.5, "the same for the perfect crystal, which should give zero, µΩ·cm": 0.1, "states at the Fermi level, per eV and atom": 0.36, "the perfect crystal's states there": 0.42}}, "the methods' range, as % of their mean": 12, "the resistivity over the number of defects for each 100 of all the sites, µΩ·cm": {"r²SCAN": 3.7, "PBEsol": 3.3, "LDA": 3.3}, "each element's rough share of the states at the Fermi level within the atoms' spheres, in r²SCAN, %": {"Al": 94, "F": 6}, "the relaxed cells, in PBEsol": {"density, g/cm³": 2.63, "the perfect crystal's density, g/cm³": 2.76, "swelling over the perfect crystal with as many sites, % by volume (unsure by 0.5 points or more)": 1.5, "the largest principal strain of any cell against the perfect crystal, at equal volumes, % (unsure by up to 2 points)": 1.0, "rms move of the atoms from their sites, Å": 0.58, "shortest and typical distance from an atom of the first element to the nearest of the second, Å": {"F–F": [2.29, 2.5], "F–Al": [1.78, 1.86], "Al–Al": [2.61, 2.75]}}, "the first cell": {"vectors, Å": [[4.002, -10.189, 10.18], [3.965, -7.989, -12.039], [14.122, 6.141, -0.018]], "atoms, Å": [["F", 15.56, -13.23, -1.24], ["F", 6.78, -15.26, -1.03], ["F", 13.48, -3.15, -9.52], ["F", 7.12, -4.94, -8.88], ["F", 5.1, -9.23, -6.94], ["F", 11.15, -3.16, -9.03], ["F", 6.84, -11.02, -6.9], ["F", 16.94, -6.96, -1.05], ["F", 11.07, -15.06, -1.03], ["F", 4.9, -6.87, -6.36], ["F", 8.83, -11.0, -2.78], ["F", 13.13, -10.92, 3.33], ["F", 4.83, -4.94, -4.75], ["F", 10.7, -3.13, -1.04], ["F", 4.85, -9.22, 5.27], ["F", 19.39, -7.38, 5.02], ["F", 6.53, -4.64, -2.93], ["F", 8.46, -3.08, -2.45], ["F", 9.16, 0.87, -1.0], ["F", 4.84, -9.07, -0.81], ["F", 8.99, -1.5, -0.73], ["F", 11.06, -7.0, 6.85], ["F", 13.06, -7.14, 5.19], ["F", 12.9, -4.76, 5.89], ["F", 12.95, 3.19, 0.95], ["Al", 18.25, -3.81, -9.95], ["Al", 18.05, -5.95, -8.04], ["Al", 18.1, -7.92, -6.03], ["Al", 12.31, -4.2, 7.68], ["Al", 18.09, -10.06, -4.1], ["Al", 20.07, -8.01, -4.05], ["Al", 18.57, -11.8, -2.08], ["Al", 12.04, -6.18, -10.03], ["Al", 13.23, -3.72, -11.21], ["Al", 16.18, -1.82, -10.0], ["Al", 9.9, -10.05, -7.92], ["Al", 11.95, -8.05, -7.93], ["Al", 13.95, -5.98, -7.97], ["Al", 16.12, -3.94, -7.99], ["Al", 9.89, -12.0, -5.9], ["Al", 11.94, -9.99, -5.93], ["Al", 13.95, -7.98, -5.95], ["Al", 16.02, -6.0, -5.96], ["Al", 18.09, -4.07, -5.85], ["Al", 10.0, -14.0, -3.85], ["Al", 11.94, -11.96, -3.87], ["Al", 14.04, -9.99, -3.94], ["Al", 16.04, -7.96, -3.89], ["Al", 18.07, -6.05, -3.98], ["Al", 9.87, -16.24, -1.75], ["Al", 12.28, -14.0, -1.88], ["Al", 14.24, -12.03, -2.03], ["Al", 16.15, -10.1, -1.98], ["Al", 18.17, -8.17, -2.07], ["Al", 17.99, -10.07, 0.08], ["Al", 19.92, -8.03, 0.15], ["Al", 6.1, -8.01, -9.91], ["Al", 10.06, -4.29, -9.97], ["Al", 8.0, -7.97, -7.91], ["Al", 10.0, -6.02, -7.9], ["Al", 14.07, -2.0, -8.15], ["Al", 16.04, 0.14, -8.06], ["Al", 7.9, -9.94, -5.84], ["Al", 10.01, -7.94, -5.88], ["Al", 11.98, -5.91, -5.99], ["Al", 14.01, -3.97, -6.05], ["Al", 16.08, -2.06, -5.98], ["Al", 7.79, -12.13, -4.03], ["Al", 9.99, -9.9, -3.91], ["Al", 12.02, -7.97, -3.94], ["Al", 14.01, -6.03, -3.92], ["Al", 15.95, -4.11, -3.94], ["Al", 8.01, -14.1, -2.0], ["Al", 10.11, -12.19, -1.67], ["Al", 12.02, -10.04, -1.89], ["Al", 14.01, -8.01, -1.91], ["Al", 17.87, -4.14, -1.92], ["Al", 8.1, -16.29, 0.33], ["Al", 12.21, -12.1, 0.16], ["Al", 14.07, -10.15, 0.11], ["Al", 15.92, -8.11, 0.14], ["Al", 18.12, -5.91, 0.16], ["Al", 14.28, -12.11, 2.17], ["Al", 16.11, -10.12, 2.1], ["Al", 18.04, -8.02, 2.13], ["Al", 4.0, -8.09, -7.89], ["Al", 6.05, -5.98, -7.85], ["Al", 8.22, -3.8, -7.98], ["Al", 8.03, -5.96, -5.91], ["Al", 10.06, -3.88, -5.93], ["Al", 12.16, -1.9, -6.05], ["Al", 14.16, 0.03, -6.05], ["Al", 5.93, -10.07, -3.81], ["Al", 7.92, -7.91, -3.93], ["Al", 9.99, -5.91, -3.84], ["Al", 11.99, -3.98, -3.95], ["Al", 14.08, -2.02, -3.97], ["Al", 16.03, -0.09, -3.89], ["Al", 5.94, -12.14, -1.87], ["Al", 10.0, -8.05, -1.91], ["Al", 11.96, -6.02, -1.91], ["Al", 13.98, -4.06, -1.92], ["Al", 15.96, -2.07, -1.89], ["Al", 8.06, -12.26, 0.16], ["Al", 9.96, -10.08, 0.07], ["Al", 11.99, -8.03, 0.09], ["Al", 14.01, -6.06, 0.12], ["Al", 15.99, -4.04, 0.07], ["Al", 7.98, -14.23, 2.16], ["Al", 10.12, -12.07, 2.13], ["Al", 11.92, -9.97, 2.03], ["Al", 13.99, -8.06, 2.14], ["Al", 16.1, -6.02, 2.04], ["Al", 18.09, -3.93, 2.11], ["Al", 16.08, -8.18, 4.11], ["Al", 18.08, -6.0, 4.04], ["Al", 3.49, -5.73, -5.89], ["Al", 6.12, -3.85, -6.07], ["Al", 8.02, -1.93, -5.8], ["Al", 3.83, -8.25, -3.81], ["Al", 8.0, -4.02, -3.96], ["Al", 10.19, -1.7, -4.1], ["Al", 12.15, 0.1, -4.03], ["Al", 14.12, 1.99, -4.0], ["Al", 6.06, -7.95, -2.0], ["Al", 8.12, -6.07, -1.78], ["Al", 11.98, -1.92, -2.04], ["Al", 14.06, -0.02, -1.96], ["Al", 6.14, -10.22, 0.17], ["Al", 7.98, -8.17, 0.04], ["Al", 9.99, -6.02, 0.14], ["Al", 11.97, -4.08, 0.15], ["Al", 13.96, -2.07, 0.06], ["Al", 16.04, 0.0, 0.03], ["Al", 6.01, -12.24, 2.16], ["Al", 8.02, -10.16, 2.18], ["Al", 9.91, -8.05, 2.06], ["Al", 12.05, -5.99, 2.21], ["Al", 14.05, -4.02, 2.18], ["Al", 16.05, -1.99, 1.95], ["Al", 8.09, -12.18, 4.09], ["Al", 10.0, -10.05, 4.17], ["Al", 11.82, -8.07, 4.04], ["Al", 14.25, -6.06, 4.05], ["Al", 16.05, -4.02, 4.14], ["Al", 14.22, -8.25, 6.35], ["Al", 16.18, -6.11, 6.06], ["Al", 4.74, -4.12, -3.02], ["Al", 5.87, -1.78, -4.03], ["Al", 7.99, 0.13, -3.98], ["Al", 3.89, -6.31, -1.75], ["Al", 12.2, 2.06, -1.94], ["Al", 14.19, 4.09, -2.13], ["Al", 6.05, -6.02, 0.07], ["Al", 8.75, -3.34, -0.58], ["Al", 12.1, -0.02, 0.09], ["Al", 14.2, 2.04, -0.11], ["Al", 5.99, -8.15, 2.13], ["Al", 7.96, -6.08, 2.07], ["Al", 9.94, -4.02, 2.07], ["Al", 11.99, -2.06, 2.08], ["Al", 14.01, 0.02, 2.01], ["Al", 6.05, -10.3, 4.17], ["Al", 7.98, -8.08, 4.17], ["Al", 9.94, -6.0, 4.1], ["Al", 12.07, -4.06, 4.32], ["Al", 14.02, -2.0, 4.05], ["Al", 16.02, 0.07, 3.97], ["Al", 6.25, -12.2, 6.23], ["Al", 8.03, -9.95, 6.21], ["Al", 16.06, -2.03, 6.01], ["Al", 12.07, -8.0, 8.04], ["Al", 14.26, -6.15, 8.4], ["Al", 16.24, -4.09, 7.84], ["Al", 2.08, -4.09, -2.04], ["Al", 4.07, -1.84, -1.89], ["Al", 6.07, 0.06, -1.97], ["Al", 4.05, -4.05, -0.06], ["Al", 5.97, -2.09, 0.12], ["Al", 7.98, -0.23, 0.12], ["Al", 10.26, 1.96, 0.08], ["Al", 3.97, -6.18, 1.9], ["Al", 5.96, -4.12, 2.06], ["Al", 7.92, -2.13, 2.13], ["Al", 10.03, -0.13, 2.09], ["Al", 11.97, 2.0, 2.2], ["Al", 3.84, -8.05, 4.0], ["Al", 5.91, -6.11, 4.12], ["Al", 7.91, -4.06, 4.12], ["Al", 10.0, -2.05, 4.09], ["Al", 12.03, 0.0, 4.09], ["Al", 5.99, -8.0, 6.3], ["Al", 7.96, -6.05, 6.12], ["Al", 9.9, -3.95, 6.09], ["Al", 16.01, -9.85, -5.91], ["Al", 5.99, -10.11, 8.21], ["Al", 8.08, -8.04, 8.17], ["Al", 10.01, -5.95, 7.97], ["Al", 1.99, -2.01, 0.01], ["Al", 4.03, 0.12, 0.08], ["Al", 6.18, 2.07, -0.11], ["Al", 1.98, -4.08, 1.97], ["Al", 3.95, -2.09, 2.07], ["Al", 5.92, 0.01, 2.1], ["Al", 3.89, -4.11, 4.01], ["Al", 3.88, -6.1, 6.03], ["Al", 3.96, -8.16, 8.16], ["Al", 17.95, -4.13, 10.06]]}, "notes_on_the_results": {"doubts": ["In the relaxation up to 14% of a cell's atoms on sites moved by over 0.6 Å, so the lattice has partly rebuilt itself, and the name says only how it began."]}, "run_times": ["relaxations with the learned potential PET-MAD, and not DFT, 4 runs (208 atoms): 49 to 184 s each on 4 vCPUs (AMD EPYC, Intel Xeon).", "PBEsol relaxation, in VASP, 6 runs (208 atoms): 506 to 4,713 s each on 32 vCPUs (AMD EPYC, Intel Xeon).", "r²SCAN single point with optical matrix elements, in VASP, 6 runs (208 atoms): 812 to 1,462 s each on 32 vCPUs (AMD EPYC, Intel Xeon).", "PBEsol single point with optical matrix elements, in VASP, 6 runs (208 atoms): 321 to 1,068 s each on 32 vCPUs (AMD EPYC, Intel Xeon).", "LDA single point with optical matrix elements, in VASP, 6 runs (208 atoms): 353 to 1,446 s each on 32 vCPUs (AMD EPYC, Intel Xeon)."]}